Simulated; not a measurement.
{"material": "amorphous Hf₅₆Al₃₅La₉ oxide", "family": "amorphous high-κ oxides", "design": {"base": "Hf", "second": "Al", "second_percent": 35, "third": "La", "third_percent": 9, "fourth": null, "fourth_percent": 0, "nitrogen": 0}, "nominal_atomic_percent": {"Al": 12.59, "Hf": 20.14, "La": 3.24, "O": 64.03}, "method": "One cell of this glass, which learned potentials quenched from the melt and DFT then relaxed. One cell's values scatter about the glass's. Springs kept the hot anions from pairing. So fast a quench leaves more disorder than a real glass has, and the composition may really crystallise or unmix. VASP then calculated the cells in r²SCAN+rVV10 at one k-point, without spin. A cell counts as relaxed if no force is over 0.15 eV/Å. A learned potential proposes how the ions follow a strain or a field, and directions in which it slides are pinned. That can leave one cell's modulus a fifth too high. The moduli are Voigt's averages, an upper bound. Neighbours are counted within 1.32 times the cation's usual distance to its three nearest anions, and their means are over the cations. The mean bond length averages each kind of bond's median. The formation energy is from the elements' crystals and molecules, whose runs had their own cutoff and k-meshes, with no correction. The electrons' responses are plain r²SCAN's. The spectrum is of independent electrons on a finer mesh, with the empty bands raised by HSE06's shift. Tauc's line is fitted where α is 30,000 to 200,000 per cm, and no gap is given where it ends well below the cells' lowest transitions. The index is at 633 nm, from ε∞ in a finite field, with that spectrum's dispersion.", "check_against_measurements": {"summary": "Against measurements on dense films and bulk glasses of oxides and oxynitrides, this method's mean error, and its root-mean-square error in a change, were: density 1% low and 5% (45 cases); Young's modulus 18% low and 21% (29 cases); index 1% high and 3% (34 cases); dielectric constant κ 3% low and 37% (76 cases); Tauc gap 13% low and 23% (31 cases, and 1 with no value). Over amorphous materials of all sorts, they were 1% high and 2% for 50 bond lengths, and 1% high and 13% for 53 coordination numbers. No formation energy or thermal conductivity was compared.", "properties": {"density": {"bar": "met", "least_change_taken_as_resolved": "12%"}, "Young's modulus": {"bar": "missed, with an error in a change of 21% (23% among films), against a bar of 11% and 64% for predicting no change", "least_change_taken_as_resolved": "26%"}, "refractive index": {"bar": "missed, with an error in a change of 4.1% among films, against a bar of 3.5% and 19% for predicting no change", "least_change_taken_as_resolved": "7%"}, "dielectric constant κ": {"bar": "missed, with an error in a change of 37% (45% among films), against a bar of 15% and 90% for predicting no change", "least_change_taken_as_resolved": "57%"}, "Tauc gap": {"bar": "missed, with an error in a change of 23%, against a bar of 9% and 39% for predicting no change", "least_change_taken_as_resolved": "26%"}, "mean bond length": {"bar": "missed, with an error in a change of 2.7% among films, against a bar of 2% and 22% for predicting no change", "least_change_taken_as_resolved": "4%"}, "mean coordination number": {"bar": "missed, with an error in a change of 13% (15% among films), against a bar of 10% and 69% for predicting no change", "least_change_taken_as_resolved": "17%"}}}, "atoms_in_the_cell": {"Al": 12, "Hf": 20, "La": 4, "O": 64}, "density_g_per_cm3": 7.012, "youngs_modulus_gpa": 115.717, "mean_coordination": 5.75, "mean_bond_length_angstrom": 2.072, "formation_energy_ev_per_atom": -3.576, "bulk_modulus_gpa": 80.342, "shear_modulus_gpa": 45.921, "failures": [], "structure_from_the_learned_potential": {"cubic_cell_side_angstrom": 10.95, "positions_angstrom": {"Al": [[7.289, 3.672, 0.911], [10.07, 7.877, 7.496], [0.556, 2.675, 9.424], [5.882, 2.408, 6.246], [3.979, 5.721, 2.037], [3.047, 3.975, 6.468], [6.996, 4.918, 3.451], [5.767, 8.44, 2.087], [1.773, 4.744, 4.071], [9.824, 4.633, 10.092], [5.533, 4.708, 9.794], [5.021, 5.235, 5.105]], "Hf": [[0.137, 4.73, 6.932], [5.455, 7.062, 7.92], [1.301, 10.75, 10.915], [9.191, 2.216, 6.863], [8.643, 6.639, 1.178], [5.976, 0.568, 0.759], [1.912, 9.574, 7.804], [0.28, 7.717, 10.653], [0.722, 1.253, 3.318], [8.806, 9.894, 1.863], [4.012, 1.472, 8.74], [9.97, 10.44, 5.211], [7.988, 5.147, 6.971], [2.839, 2.758, 1.281], [7.679, 1.53, 3.694], [2.581, 6.992, 6.112], [7.332, 8.432, 5.241], [9.229, 1.11, 10.461], [2.622, 4.914, 9.684], [1.524, 1.45, 6.316]], "La": [[4.355, 10.468, 4.987], [1.198, 8.008, 3.139], [6.966, 10.394, 8.326], [3.809, 8.381, 10.508]], "O": [[9.117, 9.073, 6.533], [10.292, 10.688, 0.695], [8.38, 0.814, 5.56], [2.399, 5.288, 7.523], [3.235, 5.142, 5.034], [1.465, 3.572, 5.61], [0.875, 7.971, 7.028], [1.624, 3.272, 2.92], [10.148, 2.953, 10.613], [8.232, 5.992, 2.914], [10.721, 1.533, 5.169], [7.859, 10.546, 0.068], [6.221, 9.674, 6.201], [3.04, 0.089, 6.957], [5.386, 1.143, 7.326], [5.891, 8.523, 3.833], [9.511, 0.875, 2.951], [8.313, 4.882, 0.143], [3.401, 8.163, 7.776], [0.457, 10.644, 6.751], [4.562, 1.856, 1.413], [7.37, 3.067, 6.862], [7.224, 7.136, 6.811], [4.7, 6.712, 6.081], [1.729, 1.008, 1.55], [8.747, 9.265, 3.945], [4.628, 7.235, 1.475], [2.13, 2.784, 10.308], [2.765, 2.56, 7.52], [9.218, 4.304, 8.405], [5.867, 4.555, 0.533], [2.928, 10.847, 9.625], [7.441, 3.365, 2.723], [2.374, 5.991, 2.824], [8.716, 1.065, 8.534], [5.22, 5.188, 3.271], [6.552, 5.339, 8.471], [7.542, 2.062, 0.354], [10.037, 8.142, 1.499], [2.752, 8.532, 4.841], [0.907, 6.023, 5.11], [4.44, 3.426, 9.308], [0.431, 10.189, 3.758], [2.359, 1.048, 4.508], [7.047, 0.095, 2.549], [9.54, 3.967, 5.861], [0.615, 4.544, 9.155], [9.814, 7.766, 9.233], [6.856, 5.102, 5.168], [1.674, 8.924, 0.96], [7.424, 8.258, 1.441], [4.392, 6.087, 9.478], [4.789, 3.763, 6.182], [0.269, 0.93, 9.63], [10.435, 5.94, 0.269], [5.029, 9.791, 1.206], [3.248, 4.672, 0.764], [9.736, 6.282, 6.863], [1.964, 6.719, 10.235], [5.914, 1.609, 4.676], [0.144, 2.579, 7.624], [5.808, 8.56, 9.127], [0.967, 9.261, 9.492], [5.516, 0.57, 9.805]]}}, "structure_relaxed_by_dft": {"cubic_cell_side_angstrom": 10.903, "positions_angstrom": {"Al": [[7.269, 3.682, 0.916], [10.015, 7.823, 7.51], [0.561, 2.646, 9.377], [5.846, 2.403, 6.22], [3.987, 5.672, 1.99], [3.065, 3.987, 6.417], [6.974, 4.933, 3.406], [5.731, 8.402, 2.095], [1.778, 4.737, 4.033], [9.803, 4.615, 10.022], [5.545, 4.682, 9.769], [5.013, 5.275, 5.065]], "Hf": [[0.16, 4.723, 6.874], [5.452, 7.035, 7.913], [1.239, 10.675, 10.891], [9.18, 2.221, 6.819], [8.568, 6.638, 1.044], [5.945, 0.565, 0.781], [1.877, 9.556, 7.834], [0.305, 7.623, 10.612], [0.689, 1.24, 3.29], [8.754, 9.85, 1.877], [3.962, 1.444, 8.728], [9.919, 10.383, 5.206], [7.97, 5.138, 6.928], [2.821, 2.726, 1.271], [7.622, 1.538, 3.712], [2.577, 6.99, 6.114], [7.291, 8.361, 5.241], [9.175, 1.125, 10.42], [2.645, 4.869, 9.619], [1.547, 1.451, 6.276]], "La": [[4.316, 10.379, 4.935], [1.144, 7.929, 3.139], [6.934, 10.359, 8.297], [3.82, 8.366, 10.47]], "O": [[9.074, 9.033, 6.552], [10.234, 10.707, 0.76], [8.335, 0.791, 5.552], [2.411, 5.281, 7.483], [3.225, 5.185, 5.008], [1.497, 3.562, 5.556], [0.871, 7.914, 7.062], [1.613, 3.256, 2.898], [10.122, 2.947, 10.584], [8.187, 5.97, 2.778], [10.679, 1.524, 5.159], [7.816, 10.516, 0.064], [6.174, 9.614, 6.187], [3.037, 0.111, 6.976], [5.398, 1.188, 7.363], [5.854, 8.452, 3.834], [9.452, 0.878, 2.991], [8.247, 4.866, 0.028], [3.396, 8.158, 7.765], [0.47, 10.593, 6.714], [4.569, 1.884, 1.433], [7.362, 3.086, 6.704], [7.227, 7.129, 6.858], [4.702, 6.731, 6.064], [1.74, 0.983, 1.547], [8.702, 9.195, 3.95], [4.631, 7.192, 1.45], [2.16, 2.7, 10.222], [2.8, 2.58, 7.466], [9.213, 4.242, 8.323], [5.843, 4.596, 0.582], [2.847, 10.711, 9.57], [7.425, 3.36, 2.724], [2.377, 5.961, 2.776], [8.646, 1.105, 8.493], [5.192, 5.154, 3.249], [6.545, 5.286, 8.429], [7.479, 2.076, 0.341], [9.968, 8.117, 1.455], [2.721, 8.507, 4.807], [0.904, 6.024, 5.064], [4.45, 3.395, 9.301], [0.41, 10.128, 3.731], [2.346, 1.003, 4.471], [7.012, 0.091, 2.563], [9.547, 3.953, 5.792], [0.632, 4.518, 9.119], [9.713, 7.562, 9.234], [6.856, 5.232, 5.111], [1.652, 8.858, 0.932], [7.366, 8.258, 1.417], [4.396, 6.047, 9.435], [4.802, 3.791, 6.117], [0.239, 0.914, 9.578], [10.408, 5.861, 0.32], [4.954, 9.775, 1.293], [3.221, 4.631, 0.739], [9.707, 6.26, 6.795], [1.996, 6.689, 10.161], [5.844, 1.571, 4.664], [0.185, 2.561, 7.58], [5.831, 8.502, 9.15], [0.769, 9.233, 9.443], [5.402, 0.478, 9.803]]}}, "run_times": ["melt and quench on the learned potential PET-MAD-S 1.6 (with VASP's single points, to correct its pressure), 6 runs (100 to 103 atoms): 4,458 to 4,874 s each on 4 vCPUs (Intel Xeon).", "r²SCAN+rVV10 relaxation in VASP, 6 runs (100 to 103 atoms): 289 to 1,548 s each on 16 vCPUs (AMD EPYC, Intel Xeon).", "r²SCAN response to a field in VASP, 4 runs (100 to 103 atoms): 1,032 to 1,963 s each on 16 vCPUs (AMD EPYC, Intel Xeon).", "r²SCAN+rVV10 force constants in VASP, 4 runs (100 to 103 atoms): 885 to 1,103 s each on 16 vCPUs (AMD EPYC, Intel Xeon).", "r²SCAN+rVV10 elastic constants in VASP, 6 runs (100 to 103 atoms): 1,035 to 1,736 s each on 16 vCPUs (AMD EPYC, Intel Xeon).", "HSE06 levels in VASP, 4 runs (100 to 103 atoms): 265 to 372 s each on 16 vCPUs (AMD EPYC, Intel Xeon).", "r²SCAN optical spectrum in VASP, 4 runs (100 to 103 atoms): 688 to 1,222 s each on 16 vCPUs (AMD EPYC, Intel Xeon)."]}